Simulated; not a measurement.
{"step": "Si3H8* → SiH3SiHSiH3* + H*", "covered_by": "O*, 12 in the cell, or 12.3 a nm²", "face": "CsCl-type RuSi(110)", "about": "Part of a network of reactions for the thermal atomic layer deposition of RuSi on itself. The slab was cut from the crystal at rev-vdW-DF2's lattice (a = 2.931 Å), and is 6.3 Å thick, with its lowest 50% of atoms held and Ru and Si outermost. In rev-vdW-DF2 it had the lowest surface energy of 8 endings of 5 low-index faces that aren't polar, each in its smallest cell, at chemical potentials midway between those of the film's equilibria with its two neighbouring solids. In rev-vdW-DF2's tests of this slab with Cl, CO and an adatom, a finer k-mesh than the energies' moved an energy of adsorption by up to 0.03 eV (1.5%), a wider cell (where the site was the same) by 0.02 eV (1.1%), and more held layers by 0.04 eV (2.2%), where the percentages are of those energies' mean size. The film is taken to be this form of the crystal, though it may grow in another, or be amorphous.", "method": "Plane-wave PAW DFT in our DFT code. rev-vdW-DF2 made the structures and vibrations, from starts that learned potentials proposed, and r²SCAN+rVV10, optB88-vdW and RPBE are single points on those structures. optB88-vdW is close kin to rev-vdW-DF2, so their agreement shows little. RPBE has no dispersion, so it binds large fragments too weakly, to the slab and to each other. A star marks what is adsorbed. Energies are electronic, with no zero-point energy unless they say so. PET-MAD ran with D3 dispersion. The slab is Ru32Si32, with its lowest 32 atoms held, in a cell of 0.97 nm² by 25 Å, with a dipole correction. Its k-mesh is 2×2 shifted for structures and 3×3 for energies, which are extrapolated from a Gaussian smearing of 0.2 eV. Each energy had a search for lower electronic states. rev-vdW-DF2's also tested for a magnet, and the other methods have spin only where it found one. In a bond or a structure the slab's atoms are marked (s) and the layer's (l), and z is from the slab's highest atom under the layer alone. Atoms count as bonded within 1.22 times the sum of their covalent radii plus 0.1 Å, and hollows of different stacking aren't told apart. Wavenumbers are with the slab held still, so by the reduced mass the stretch of a bond to one of its atoms is too low, by up to about half where that atom is much the lighter. The layer is held still too, so the stretch of a heavy atom's bond to one of its light atoms can be several times too low. The layer's copies are spectators, and whatever the equation names is added to them. Every structure has that same count, which stay whole on the slab but are arranged anew, and its energy is taken against the layer alone, as its own search arranged it, which needn't be the lowest way. What is added can squeeze the spectators into the rest of a small cell, which can cost more than on a wide face at this coverage. Only a metal atom that is added, bare or in a complex, may bond to spectators, and not if one of its ligands is their like. Any other bond to one counts as another species, and so as another step. Whether such a layer would form, or last at a process's temperature, isn't tested here. Each reactant and product is at its lowest found, in a cell of its own with the whole layer. But Si3H8* was sought by landing the free molecule, so a lower form may lie behind a barrier. A path may pass through such a form, and the values still count from the given one.", "the_layer_alone_in_rev-vdW-DF2": {"copies_by_their_bonds": {"O to 2 Si": 6, "O to 2 Ru and 1 Si": 4, "O to 1 Ru and 2 Si": 2}, "it_rebuilds_the_face": "It moves atoms of the slab by up to about 1.5 Å."}, "search": "The learned potential PET-MAD began 18 scans and 40 guesses with the bonds half made, tried tops in 96 further arrangements of the spectators, and refined the lowest. A further search put DFT's top on the clean face among the spectators. DFT tried only the lowest few paths, and a lower one may exist. Moves between sites, of the spectators too, are taken to be faster than the step.", "known_errors": ["Against 15 barriers of small molecules on Ru, Rh, Ir and NiAl, derived from measurements (three are those of functionals that match molecular beams, one of them RPBE), the mean absolute error was 0.41 eV (46% of the mean size) in rev-vdW-DF2, 0.50 (55%) in r²SCAN+rVV10, 0.35 (39%) in optB88-vdW and 0.16 (18%) in RPBE. On average rev-vdW-DF2 put the 7 from the gas 0.56 eV (77%) too low, the 5 splittings on the surface 0.29 eV (31%) too low and the 3 recombinations 0.28 eV (22%) too high. In rev-vdW-DF2, 29 differences between them of over 0.2 eV (0.87 on average) were 58% off, and 86% had the right sign. So rev-vdW-DF2 missed our pass mark (0.2 eV and 25%, with differences under 50% off and 85% right in sign). RPBE met it. Trends between faces are barely tested. No measured case had a halogen, a precursor or a large ligand, or was on Mo or a silicide.", "That check is of clean faces. Among spectators only two values were checked, water's binding among O on Ru and CO's barrier to burning among O on Rh (with 0.44 of a layer, against the measured 0.5), and the mean absolute error was 0.18 eV (20% of the mean size) in rev-vdW-DF2, 0.33 (37%) in r²SCAN+rVV10, 0.18 (21%) in optB88-vdW and 0.27 (30%) in RPBE. These are too few for a pass.", "A lower arrangement may exist. A fragment that is no step's reactant has seldom had such a start.", "Of 161 random states and tops on covered faces, a search twice as long from another seed found one lower by over 0.1 eV for 29 (18%), by 1.12 eV at most, and only a higher one for 25. It found one for 1 of the 2 that had none.", "In 14 random cases with no spin in the narrower cells, VASP's r²SCAN+rVV10 gave the saddles' heights over their two ends within 0.008 eV of this program's on average (1.0% of their mean size), and 0.04 eV at worst."], "outcome": "The top is a saddle that was converged on DFT's forces, with a negative curvature along its mode. DFT relaxations from its two sides gave the structures before and after it. Those could stop at 0.05 eV/Å, so either may be a shelf and no true minimum.", "top_above_the_reactants_eV": {"covered": {"r²SCAN+rVV10": 0.66, "optB88-vdW": 0.77, "RPBE": 0.89}, "clean": {"rev-vdW-DF2": 0.67, "optB88-vdW": 0.6, "RPBE": 0.7}}, "top_above_the_free_molecule_eV": {"covered": {"r²SCAN+rVV10": 0.05, "optB88-vdW": -0.01, "RPBE": 1.39, "signs": "too near zero to tell"}, "clean": {"rev-vdW-DF2": -3.2, "r²SCAN+rVV10": -3.55, "optB88-vdW": -2.88, "RPBE": -1.65}}, "top_above_the_products_eV": {"covered": {"r²SCAN+rVV10": 1.34, "optB88-vdW": 1.0, "RPBE": 0.87}, "clean": {"rev-vdW-DF2": 0.32, "r²SCAN+rVV10": 0.37, "optB88-vdW": 0.11, "RPBE": 0.31}}, "reaction_energy_eV": {"covered": {"rev-vdW-DF2": -0.48, "r²SCAN+rVV10": -0.67, "optB88-vdW": -0.23, "RPBE": 0.02, "range": "0.69 eV, 197% of their mean size (0.44 eV without RPBE)", "signs": "too near zero to tell"}}, "rise_of_the_top_from_the_clean_face_eV": {"r²SCAN+rVV10": 3.6, "optB88-vdW": 2.87, "RPBE": 3.04, "signs": "agree"}, "rates": {"about": "By transition-state theory, at kT/h over the highest in free energy of the top and the two sides, with no tunnelling, diffusion or count of equivalent paths. Where two fragments meet, a constant is per site, and is to be multiplied by both coverages. The adsorbate's atoms vibrate harmonically on a rigid slab, with imaginary modes and those under 50 cm⁻¹ raised to that, which understates the entropy of what is loosely bound. They leave out the layer's own vibrations and the entropy of its arrangements.", "°C": [200, 300, 400], "forward": {"rev-vdW-DF2_zero_point_change_to_the_top_eV": 0.02, "rev-vdW-DF2_prefactor_over_the_top_at_300_°C_per_s": "6.3e+11", "log10_rate_constant_per_s": {"rev-vdW-DF2": [4.3, 5.6, 6.5], "r²SCAN+rVV10": [4.5, 5.8, 6.7], "optB88-vdW": [3.4, 4.9, 5.9], "RPBE": [2.2, 3.8, 5.0], "range": [2.3, 2.0, 1.7], "range_without_RPBE": [1.1, 0.9, 0.8]}}, "backward": {"rev-vdW-DF2_zero_point_change_to_the_top_eV": -0.02, "rev-vdW-DF2_prefactor_over_the_top_at_300_°C_per_s": "2.2e+13", "log10_rate_constant_per_s": {"rev-vdW-DF2": [1.0, 3.2, 4.8], "r²SCAN+rVV10": [-0.8, 1.8, 3.5], "optB88-vdW": [2.9, 4.7, 6.1], "RPBE": [4.2, 5.8, 7.0], "range": [5.0, 4.0, 3.5], "range_without_RPBE": [3.7, 2.9, 2.6]}}, "from_the_gas": {"about": "Of an ideal gas that is trapped at every collision, and then either leaves or takes this step, on 15 sites a nm². It assumes a free way to where the path begins, which may be a ready hole in the layer, so the real chance may be orders of magnitude lower.", "collisions_per_site_and_s_at_10_Pa": [8400.0, 7600.0, 7000.0], "log10_chance_per_collision_if_the_way_in_is_free": {"rev-vdW-DF2": [-6.4, -6.1, -5.9], "r²SCAN+rVV10": [-6.2, -5.9, -5.7], "optB88-vdW": [-5.6, -5.4, -5.3], "RPBE": [-20.4, -17.7, -15.7], "range": [14.8, 12.3, 10.4], "range_without_RPBE": [0.8, 0.7, 0.6]}}}, "in_rev-vdW-DF2": {"apart": {"Si3H8*": "H to 1 Ru", "H*": "H to 2 Ru", "SiH3SiHSiH3*": "Si to 2 Ru and 2 Si; H to 1 Ru"}, "along_the_path": {"before": {"eV_against_the_top_on_the_structures_mesh": -0.29, "parting_Si5–H6_Å": 1.55, "bonded": "no bond to the slab"}, "top": {"eV_against_the_top_on_the_structures_mesh": 0.0, "parting_Si5–H6_Å": 1.67, "bonded": "Si to 1 Ru; H to 1 Ru"}, "after": {"eV_against_the_top_on_the_structures_mesh": -0.31, "parting_Si5–H6_Å": 2.37, "bonded": "Si to 1 Ru; H to 2 Ru"}}, "at_the_top": {"bonds_to_the_slab_Å": {"Si5–Ru(s)": [2.89], "H6–Ru(s)": [1.7]}, "own_bonds_Å": {"Si1–H2": 1.49, "Si1–H3": 1.49, "Si1–H4": 1.5, "Si1–Si5": 2.35, "Si5–H6": 1.67, "Si5–H7": 1.49, "Si5–Si8": 2.36, "Si8–H9": 1.49, "Si8–H10": 1.5, "Si8–H11": 1.49}, "bader_charge_e": 0.15, "bader_charges_e": {"Si1": 2.1, "Si5": 0.97, "Si8": 1.98}, "work_function_eV": {"the_layer_alone": 5.86, "with_it": 5.29}, "wavenumbers_cm-1": "74i 49 64 78 104 113 125 140 232 369 409 428 457 492 514 540 662 755 822 842 903 907 911 914 925 1600 2132 2140 2152 2154 2162 2170 2199", "to_the_nearest_spectators_Å": ["H11–O(l) 2.78", "Si5–O(l) 2.96", "H9–O(l) 2.98"], "structure_Å": "Si1 0.00 0.00 2.53; H2 -0.24 -1.29 1.83; H3 -1.20 0.88 2.46; H4 0.33 -0.27 3.96; Si5 1.90 1.16 1.79; H6 2.46 1.77 0.34; H7 3.10 0.54 2.42; Si8 1.75 3.39 2.57; H9 3.01 4.14 2.27; H10 1.52 3.37 4.04; H11 0.60 4.06 1.89; Ru(s) 2.37 0.76 -1.03; O(l) -1.28 4.41 -0.12; O(l) -0.15 1.48 -0.32; O(l) 4.73 3.91 -0.16"}}, "notes": ["Si3H8* is bound differently on the clean face (Si to 2 Ru (×3); H to 1 Ru (×2)), so the two faces' values are of unlike states.", "The two faces' tops are bound in unlike ways, so their difference includes a change of path.", "In RPBE the reactant lies above the free molecule at this structure, so barriers and rates from that state mean little there."], "doubts": ["The barrier to getting through the layer from the gas has no estimate here, and may be what limits this step.", "Some of these results are doubtful; see the notes after them."], "notes_on_the_results": {"doubts": ["Si3H8*, with the layer, moves an atom of the slab by about 1.97 Å, so it doesn't simply lie on the face as that was cut.", "In rev-vdW-DF2 1 of 7 starts of Si3H8* didn't stay as they were. The lowest of those moved an atom of the surface by 2.2 Å, 3.18 eV above the given state.", "On PET-MAD 37 of 112 starts of Si3H8* broke up, so it may split where it reaches the slab, as most of those starts put it in a ready hole in the layer. Its state is only the lowest that stayed whole.", "On PET-MAD 82 of 112 starts of Si3H8* on the clean face broke up, so it may split as it lands. Its state is only the lowest that stayed whole.", "H*, with the layer, moves an atom of the slab by about 1.58 Å, so it doesn't simply lie on the face as that was cut.", "In rev-vdW-DF2 2 of 4 starts of H* didn't stay as they were. The lowest of those moved an atom of the surface by 2.2 Å, 0.19 eV above the given state.", "SiH3SiHSiH3*, with the layer, moves an atom of the slab by about 2.06 Å, so it doesn't simply lie on the face as that was cut.", "In rev-vdW-DF2 1 of 6 starts of SiH3SiHSiH3* on the clean face didn't stay as they were. The lowest of those became SiH3SiHSiH2* + H*, 0.81 eV above the given state, which may be short-lived.", "The top, with the layer, moves an atom of the slab by about 2.12 Å, so it doesn't simply lie on the face as that was cut.", "The clean face's top moves an atom of the slab by 0.78 Å, so it doesn't simply lie on the face as that was cut."]}, "run_times": ["a search for a fragment's layers with the learned potential PET-MAD (84 atoms): 2,364 s on 16 vCPUs (AMD EPYC).", "anneals by molecular dynamics, and relaxations with a learned potential, and not DFT (76 atoms): 105 s on one shared H100.", "relaxations with a learned potential, and not DFT (76 atoms): 3 s on one shared H100.", "rev-vdW-DF2 relaxation of a slab in our DFT code, 4 runs (76 atoms): 83 to 119 s each on 16 vCPUs (AMD EPYC).", "rev-vdW-DF2 single point on a slab in our DFT code, with a search for lower electronic states, 4 runs (76 to 87 atoms): 23 to 413 s each on 16 vCPUs (AMD EPYC, Intel Xeon).", "a search for a fragment's poses with the learned potential PET-MAD (75 atoms): 944 s on 16 vCPUs (AMD EPYC).", "a search for a step's saddles with the learned potential PET-MAD, 3 runs (75 to 87 atoms): 781 to 2,061 s each on 16 vCPUs (AMD EPYC).", "a search for a fragment's poses among spectators with the learned potential PET-MAD (87 atoms): 795 s on 16 vCPUs (Intel Xeon).", "rev-vdW-DF2 search for a saddle and its ends in our DFT code, with the learned potential PET-MAD choosing the steps, 3 runs (87 atoms): 200 to 1,317 s each on 16 vCPUs (AMD EPYC, Intel Xeon).", "r²SCAN+rVV10 single point on a slab in our DFT code, with a search for lower electronic states, 2 runs (76 to 87 atoms): 83 to 94 s each on 16 vCPUs (AMD EPYC).", "optB88-vdW single point on a slab in our DFT code, with a search for lower electronic states, 2 runs (76 to 87 atoms): 32 to 49 s each on 16 vCPUs (AMD EPYC, Intel Xeon).", "RPBE single point on a slab in our DFT code, with a search for lower electronic states, 2 runs (76 to 87 atoms): 26 to 59 s each on 16 vCPUs (AMD EPYC, Intel Xeon).", "rev-vdW-DF2 force constants of an adsorbate by finite differences in our DFT code, 2 runs (87 atoms): 531 to 877 s each on 16 vCPUs (Intel Xeon)."]}